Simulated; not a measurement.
{"formula": "Fe3P", "space_group": "I-4", "property": "relaxed structure and formation energy", "method": {"name": "r²SCAN", "program": "dft", "known_error": "On magnetic metals in our tests, it missed measured formation enthalpies by 0.08 eV per atom and volumes by 2% on average. Its competing phases and elements may have used any of our builds. Put on one zero, their energies agreed within 0.13 meV per atom in nine of ten, but about one magnetic run in fifty ended in another state."}, "notes": ["A learned potential took the relaxation's first steps, and DFT finished it. No distortion of lower symmetry was looked for, except any that an order of spins or orbitals brings, so the crystal may be unstable against one.", "The hull is built from a list of measured and predicted phases of these elements, in the same method. Most of those were relaxed by a learned potential and then loosely by DFT, which in a few left the potential's cell as it was.", "In our tests the cohesive energies of 22 transition metals missed by 0.4 eV per atom on average, and a compound carries its elements' errors in proportion.", "The states at the Fermi level are averaged over about 0.1 eV.", "A label such as Fe1 counts that element's sites, in the structure's order.", "Our list of phases has no other structure of this formula, so none was compared.", "r²SCAN puts the magnetic metals Cr, Fe and Co too low in energy beside many of their compounds, so one that has been made can seem unstable, most of all where that element is among its competing phases. In our tests, the formation energies of CoSb, Co₂P, Zr₂Co, HfCo₂, FeGe, FeSi and Cr₃Si lay about 0.1 to 0.2 eV per atom above measured ones, but those of Pt's alloys with Cr or Fe (CrPt₃, FePt, FePt₃ and Fe₃Pt) lay about as far below.", "r²SCAN can give a metal moments that are too large, or that the real one lacks, and can choose the wrong order."], "values": {"formation_energy_eV_per_atom": -0.264, "energy_above_hull_meV_per_atom": 0, "cohesive_energy_eV_per_atom": 4.61, "band_gap_eV": 0.0, "states_at_fermi_level_per_eV_per_atom": 0.49, "unenhanced_sommerfeld_coefficient_mJ_per_K2_per_mol_of_atoms": 1.15, "density_g_per_cm3": 7.25, "volume_Å3_per_atom": 11.36, "magnetic_order": "ferromagnetic", "kind_of_order_is_decided_in_this_method": true, "net_moment_μB_per_formula_unit": 6.96, "dimensions_of_bonding": 3, "is_polar": false, "nearest_neighbours_Å": {"Fe–P": 2.27}, "neighbours": {"Fe1": "4 P (1 at 2.27, 2 at 2.28 and 1 at 2.35 Å) and 10 Fe at 2.48 to 2.88 Å", "Fe2": "2 P at 2.29 and 2.34 Å and 12 Fe at 2.39 to 2.85 Å", "Fe3": "3 P (1 at 2.27, 1 at 2.34 and 1 at 2.61 Å) and 10 Fe at 2.48 to 2.84 Å [1 more P at 3.27 Å]", "P": "9 Fe at 2.27 to 2.61 Å"}, "lowest_mixture_of_other_formulas": [{"formula": "Fe2P", "space_group": "Pnma", "share_of_atoms": 0.75, "formation_energy_eV_per_atom": -0.319, "structure_is_by_analogy": true}, {"formula": "Fe", "share_of_atoms": 0.25}], "energy_above_that_mixture_meV_per_atom": -25}, "measured": ["The measured magnetic order is ferromagnetic (quoted by Leitão et al., arXiv:1202.1173, 2012).", "The measured net moment is 5.52 μB per formula unit, extrapolated to 0 K, from the saturation magnetisation, on bulk and powder samples (Meyer and Cadeville, Journal of the Physical Society of Japan, 1962).", "The measured Curie temperature is about 700 K (quoted by Leitão et al., arXiv:1202.1173, 2012).", "The measured bulk modulus is 162.1 GPa, at 300 K, by x-ray diffraction under pressure, on a single crystal (Lai et al., Earth and Planetary Science Letters, 2019).", "A real order can be non-collinear, or repeat over a longer distance than any of the few arrangements that are calculated.", "A measured moment includes the orbital part, which a calculation without spin–orbit coupling leaves out.", "Measured: density 7.132 g/cm³ (X-ray).", "Measured: density 7.11 g/cm³ (Fe3P type).", "Measured: formation enthalpy -163 kJ/mol (298 K).", "Measured: formation enthalpy -164 kJ/mol (298 K).", "Measured: formation enthalpy -40 kcal/mol, or -0.434 eV/atom (298 K).", "Measured: saturation moment per atom 1.44 μB (saturation, extrapolated).", "Measured: saturation moment per atom 1.35 μB.", "Measured: saturation moment per atom 1.381 μB (magnetization extrapolated to infinite field and 0 K)."], "structure": {"cell": {"a": 9.115, "c": 4.377}, "sites": [["Fe", "8g", 0.0121, 0.1422, 0.2465], ["Fe", "8g", 0.0855, 0.5991, 0.0123], ["Fe", "8g", 0.1859, 0.7121, 0.4904], ["P", "8g", 0.0252, 0.2086, 0.7445]], "relaxed_in": "r²SCAN", "before_relaxation": {"source": "a calculated one from the Materials Project", "space_group": "I-4", "cell": {"a": 9.099, "c": 4.389}, "sites": [["Fe", "8g", 0.0269, 0.1384, 0.2481], ["Fe", "8g", 0.0817, 0.6032, 0.0112], ["Fe", "8g", 0.1709, 0.717, 0.4893], ["P", "8g", 0.0425, 0.2062, 0.7467]]}}, "notes_on_the_results": {"notes": ["Through its 4 P, Fe1 shares edges with 7 Fe, and corners with 18 Fe (Fe–P–Fe 70 to 149°). Through its 2 P, Fe2 shares an edge with 1 Fe, and corners with 14 Fe (Fe–P–Fe 67 to 149°). Through its 3 P, Fe3 shares edges with 3 Fe, and corners with 18 Fe (Fe–P–Fe 63 to 143°).", "The formation energy is relative to ferromagnetic bcc Fe and black P (measured enthalpies usually start from red P or else from white P, which lies higher).", "The relaxed crystal is itself among the listed phases, one from the Materials Project, and the Materials Project or the COD lists a sample in its space group."]}, "run_times": {"relaxation_and_ground_state": ["r²SCAN single point, 14 runs: from 17 s (16 atoms, 320 k-points, light settings) to 2.4 min (32 atoms, 160 k-points, spin-polarised, light settings) on 4 vCPUs, summing to 15 min.", "r²SCAN single point, 11 runs (spin-polarised): from 9 s (16 atoms, 192 k-points, light settings) to 37 s (32 atoms, 160 k-points, light settings) on 16 vCPUs, summing to 3.9 min.", "r²SCAN single point, 3 runs (32 atoms, spin-polarised): from 3 s (160 k-points, light settings) to 4 s (224 k-points) on one H100 GPU, summing to 11 s.", "r²SCAN relaxation, 3 runs (spin-polarised): from 6 s (32 atoms, 108 k-points, 8 steps) to 10 s (32 atoms, 108 k-points, 10 steps) on one H100 GPU, summing to 22 s.", "r²SCAN relaxation, 2 runs (32 atoms, spin-polarised): 36 s (96 k-points, 2 steps) and 2.1 min (108 k-points, 11 steps) on 16 vCPUs (AMD EPYC).", "r²SCAN single point with band energies (16 atoms, 648 k-points, bands at 193 k-points, spin-polarised): 7.0 min on 4 vCPUs (Intel Xeon Platinum 8488C).", "Together these used 3.2 vCPU-hours and 33 s of an H100."]}}